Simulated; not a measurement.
{"formula": "NiPd2AuAl4", "space_group": "R-3m", "property": "optical response and colour of a metal", "method": {"name": "r²SCAN", "program": "dft", "known_error": "In our tests on 21 metals, its reflectance near 633 nm missed the measured one by 4 percentage points in the median, but by 19 to 28 in copper, TiN and AuAl₂, and in an earlier test by 38 in VN."}, "notes": ["The spectrum is that of independent particles, without local fields or spin–orbit coupling. The free electrons' damping isn't calculated, but taken as 0.1 eV. The transitions between bands are smeared by 0.1 eV, and their lifetimes, which would smooth peaks and dips, are left out.", "A reflectance is a flat surface's at normal incidence, and the colour is that of its mirror reflection in daylight. They and ε are means over polarisations. The film is free-standing and has that mean ε, and the sunlight is AM1.5G. The sphere is far smaller than the wavelength, and a value for a range is a mean over photon energy. The dip is the lowest clear local minimum from 390 to 750 nm, and its place is only rough.", "The lowest plasmon is taken as the first energy at which ε₁ rises through zero with an ε₂ under 2, or under 5 if that zero is sharp. The strongest peak of energy loss can lie far higher. Over 8 eV ε₁ often grazes zero, so the plasmon can be many eV wide, and another zero could have counted. Its energy hasn't been tested against measurement."], "values": {"unscreened_plasma_energy_of_free_electrons_eV": 7.62, "least_unscreened_plasma_energy_over_polarisations_eV": 7.52, "polarisation_of_plasmon_and_onset": "none, as they are those of the mean ε", "lowest_plasmon_eV": 17.75, "interband_onset_eV": null, "reflectance_percent": {"450 nm": 51, "550 nm": 47, "633 nm": 38, "650 nm": 38}, "permittivity_at_633_nm": {"ε1": 1.6, "ε2": 9.7}, "dip_in_reflectance": {"wavelength_nm": 650, "reflectance_percent": 38}, "interband_ε2": {"0.5 eV": 20, "0.75 eV": 5.4, "1 eV": 3.6, "1.25 eV": 3.9, "1.5 eV": 3.3, "2 eV": 9.8, "3 eV": 13, "5 eV": 6.0}, "colour_CIELAB": {"L*": 73, "a*": -5, "b*": -6, "C*": 8}, "sunlight_absorbed_by_an_opaque_piece_percent": 32, "daylight_through_a_10_nm_film_percent": 32, "width_of_hyperbolic_range_eV": 0.0, "absorption_of_a_small_sphere_in_water_um2_per_um3": {"400 to 700 nm": 19, "700 to 1350 nm": 7.6}, "mean_interband_ε2_from_800_to_2500_nm": 5.5}, "structure": {"cell": {"a": 4.282, "c": 21.283}, "sites": [["Ni", "3a", 0, 0, 0], ["Pd", "6c", 0, 0, 0.2527], ["Au", "3b", 0, 0, 0.5], ["Al", "6c", 0, 0, 0.1183], ["Al", "6c", 0, 0, 0.3708]], "relaxed_in": "r²SCAN", "starting_structure": "a calculated one from the Alexandria database"}, "ground_state": {"method": "r²SCAN", "program": "dft", "energy_above_hull_meV_per_atom": 74, "magnetic_order": "none"}, "notes_on_the_results": {"notes": ["The free electrons' plasma energy is 7.62 eV (7.7 across c and 7.5 along c). The mean ε₁ first rises through zero at 1.86 eV, but with an ε₂ of 7.5 that is too damped to count as a plasmon. The lowest zero that is sharp, or has little loss, is the plasmon at 17.75 eV.", "Up to 8 eV, the mean ε₂ of the transitions between bands has local peaks of 16 at 2.4 eV and 8.7 at 4.4 eV. It is already over 1 at 0.3 eV, the lowest energy that is looked at, so no onset is given. A clear window, in which it stays under 1 just above the plasmon, is looked for only where the plasmon lies under 5 eV.", "At 633 nm, depending on the polarisation, it reflects 36% across c and 44% along c, a contrast of 9 points by the unrounded values.", "Between 0.5 and 5 eV, a small sphere of it in water absorbs with its most prominent peak at 1.75 eV, where its cross-section for each volume is 34 μm² per μm³ and ε is −4.4 + 4.6i for the polarisation that absorbs most. By 5 eV that cross-section has risen further, to 71. The sphere's plasmon needs ε₁ near −3.5 and a small ε₂.", "From 2.15 eV to 2.54 eV, ε₁ is negative for one polarisation and positive for another, and that is the widest of several such stretches. But to count as hyperbolic it has to be larger in size than ε₂ in both, and no such range is 0.05 eV wide. Within that stretch it comes nearest at 2.34 eV, where ε is 3.3 + 15i across c and −3.4 + 16i along c."]}, "run_times": {"this_property": ["r²SCAN single point with independent-particle optics (8 atoms, 500 k-points, 95 bands, k·p interpolation between the k-points): 54 s on 4 vCPUs (AMD EPYC)."]}}